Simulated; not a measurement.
{"conductor": "Mo (bcc)", "boundary": "Σ13 (431)[-111] symmetric tilt boundary", "disorientation_deg": 27.8, "guest": "C", "series": ["The resistance that guests add to the Σ13 (431)[-111] symmetric tilt boundary of Mo (bcc)", "The resistance that C adds to conductors' grain boundaries"], "method": "Landauer transmission at zero bias between two semi-infinite perfect crystals, from plane-wave PAW DFT in our DFT code, in r²SCAN, PBEsol and LAK (the meta-GGA of Lebeda, Aschebrock and Kümmel), all on one structure. The junction's potential comes from a slab of 79 atoms, with about 15 Å or more of each crystal, k-points that span 38 Å or more, a Gaussian smearing of 0.1 eV and no search for lower electronic states. Each crystal's potential comes from a bulk run of its own. The plane waves fade out smoothly around 450 eV in r²SCAN, 390 eV in PBEsol and 570 eV in LAK. The conductance per area, G, is averaged over the electrons' energies at 300 K, with the atoms at rest, and is summed over 1,041 inequivalent k-points in r²SCAN, which the program refined. With G₁ and G₂ the perfect crystals' ballistic conductances, the specific resistance is 1/G − (1/G₁ + 1/G₂)/2, a formula that takes the arriving electrons' directions to be randomised. 1 fΩ m² is 10⁻¹⁵ Ω m². Those sizes and methods are of the cell with 3.95 guests per nm². The clean boundary has the same cutoffs, in its own repeat.", "structure_found_by": "The clean boundary is flat, ordered and at 0 K. 2,399 trials on interatomic potentials, ranked by the learned potential PET-MAD, proposed its forms. r²SCAN relaxed the best in a periodic bicrystal, whose boundaries are about 13 Å apart, and this is the lowest that ended soundly, or the simplest that ties with it. It was then set between two perfect crystals at r²SCAN's lattice, which were held at the offset of that bicrystal's grains, and r²SCAN relaxed the 19 Å between them again, in a slab with about 7 Å or more of each. At 0.99 guests per nm², a learned potential proposed the guest's sites, r²SCAN relaxed 18 of them, and the lowest sound one was taken. Each denser cell starts from that site in a smaller repeat, with no new search, so it needn't be the lowest form at its coverage, and whether it would form wasn't calculated. Every cell was relaxed as a bicrystal with guests at one of its two boundaries, whose grains could part and slide, and then between perfect crystals as the clean one was. The guests are an ordered array, and not a random one. The dilute guest had no moment over 0.1 μB, so no cell has spin.", "tests": "On 15 ordered grain boundaries in 11 conductors, 25 Å of each crystal in the slab changed the resistance by at most 0.5%. Relaxing a region about 10 Å thicker around each of those boundaries changed its resistance by at most 2%. As a second code, SIESTA with TBtrans repeated 200 of our smaller ordered boundaries in PBEsol, on the same structures and by the same formula. Of those, 95 had a guest, and 183 were drawn at random. It gave no result on 2 more. Our DFT code's whole resistance differed from SIESTA's by a median 1.3%, and by at most 20%. In seven null tests, in which the guest was the host's own atom in a shaken supercell, the resistance came within 1.5% of the clean boundary's, and our margin for a real change is twice that. Without the refined run, what the guests add in the main method moved by a median 0.2% of the clean boundary's resistance, and by at most 3%, in 51 cells of 19 cases. A null test at copper's coherent twin was then 3.6% off, so without that run the margin is 7% at a boundary that reflects under a tenth.", "lab_check": "We found no usable measurement of what a known amount of an impurity adds to a boundary's resistance. On elemental metals' clean boundaries this method missed its lab check, as in earlier studies, since real polycrystals resisted up to several times as much.", "the_dilute_site": {"about": "In r²SCAN, PBEsol and RPBE, on r²SCAN's structures, scaled to each method's lattice, at a fixed length and at 0 K. A negative energy favours the boundary over the guest's lowest site in the bulk. In 20 tests, twice the area moved such an energy by about 0.04 eV on average (3 to 6% of the mean size), and by 0.2 eV at most. The lab check above isn't of these energies.", "sort": "an added atom", "distance_from_the_boundary's_plane_A": 0.64, "segregation_energy_eV": {"r²SCAN": -1.77, "PBEsol": -1.77, "RPBE": -1.56}}, "by_coverage": [{"guests_per_nm2": 0.99, "guests'_spacing_along_their_rows_and_between_those_A": [10.3, 9.8], "doubts": ["Some of these results are doubtful; see the notes after them."], "results": {"r²SCAN": {"specific_resistance_fOhm_m2": 0.817, "conductance_per_fOhm_m2": 0.6022, "perfect_crystal's_ballistic_conductance_per_fOhm_m2": 1.19, "percent_of_channels_reflected": 49.2, "program's_estimate_of_the_k_sum's_error_in_the_conductance_percent": 0.9}, "PBEsol": {"specific_resistance_fOhm_m2": 0.783, "conductance_per_fOhm_m2": 0.6259, "perfect_crystal's_ballistic_conductance_per_fOhm_m2": 1.23, "percent_of_channels_reflected": 49.0, "program's_estimate_of_the_k_sum's_error_in_the_conductance_percent": 0.8}, "LAK": {"specific_resistance_fOhm_m2": 0.863, "conductance_per_fOhm_m2": 0.5746, "perfect_crystal's_ballistic_conductance_per_fOhm_m2": 1.14, "percent_of_channels_reflected": 49.6, "program's_estimate_of_the_k_sum's_error_in_the_conductance_percent": 0.8}}, "clean_boundary's_specific_resistance_fOhm_m2": {"r²SCAN": 0.811, "PBEsol": 0.771, "LAK": 0.863}, "added_resistance_fOhm_m2": {"r²SCAN": 0.007, "PBEsol": 0.013, "LAK": 0.001}, "added_as_percent_of_the_clean": {"r²SCAN": 1, "PBEsol": 2, "LAK": 0}, "agreement": "The change is within our margin of 3% in every method.", "in_r²SCAN": {"guest's_neighbours_within_1.25_times_its_shortest_bonds_A": {"Mo": [2.13, 2.19, 2.23, 2.24, 2.29, 2.35, 2.45]}, "widening_over_the_clean_boundary_A": 0.02, "grains'_slide_from_the_start_A": 0.14, "largest_change_in_a_distance_under_3.5_A_from_the_start_A": 0.07, "guest's_Bader_charge_e": -1.47}, "notes_on_the_results": {"doubts": ["In r²SCAN and PBEsol and LAK this cell or the clean one lacks the second, refined self-consistent run, so their difference is less sure.", "In the transmission's longer slab r²SCAN leaves a force of 0.12 eV/Å on a relaxed atom."]}}, {"guests_per_nm2": 3.95, "guests'_spacing_along_their_rows_and_between_those_A": [2.7, 9.3], "doubts": ["Some of these results are doubtful; see the notes after them."], "results": {"r²SCAN": {"specific_resistance_fOhm_m2": 0.853, "conductance_per_fOhm_m2": 0.5884, "perfect_crystal's_ballistic_conductance_per_fOhm_m2": 1.18, "percent_of_channels_reflected": 50.2, "program's_estimate_of_the_k_sum's_error_in_the_conductance_percent": 0.7}, "PBEsol": {"specific_resistance_fOhm_m2": 0.806, "conductance_per_fOhm_m2": 0.6163, "perfect_crystal's_ballistic_conductance_per_fOhm_m2": 1.22, "percent_of_channels_reflected": 49.7, "program's_estimate_of_the_k_sum's_error_in_the_conductance_percent": 0.7}, "LAK": {"specific_resistance_fOhm_m2": 0.911, "conductance_per_fOhm_m2": 0.5585, "perfect_crystal's_ballistic_conductance_per_fOhm_m2": 1.14, "percent_of_channels_reflected": 50.9, "program's_estimate_of_the_k_sum's_error_in_the_conductance_percent": 0.7}}, "clean_boundary's_specific_resistance_fOhm_m2": {"r²SCAN": 0.811, "PBEsol": 0.771, "LAK": 0.863}, "added_resistance_fOhm_m2": {"r²SCAN": 0.042, "PBEsol": 0.035, "LAK": 0.049}, "added_as_percent_of_the_clean": {"r²SCAN": 5, "PBEsol": 5, "LAK": 6}, "agreement": "All 3 methods with a value have it raise the resistance, by 5% to 6%.", "in_r²SCAN": {"guest's_neighbours_within_1.25_times_its_shortest_bonds_A": {"Mo": [2.17, 2.21, 2.23, 2.27, 2.28, 2.31, 2.34], "C": [2.73, 2.73]}, "widening_over_the_clean_boundary_A": 0.05, "grains'_slide_from_the_start_A": 0.44, "largest_change_in_a_distance_under_3.5_A_from_the_start_A": 0.37, "guest's_Bader_charge_e": -1.38}, "notes_on_the_results": {"doubts": ["From its start at the searched site the grains slid by 0.4 Å, and neighbours' distances changed by up to 0.4 Å. So the boundary has changed its form, and the added resistance includes that.", "In r²SCAN and PBEsol and LAK this cell or the clean one lacks the second, refined self-consistent run, so their difference is less sure.", "In the transmission's longer slab r²SCAN leaves a force of 0.12 eV/Å on a relaxed atom."]}}], "the_boundary": {"about": "In r²SCAN, for the clean boundary in the periodic bicrystal. A bond joins atoms within 3.8 Å. An atom is disturbed if its neighbours lie, as a root mean square, over a tenth of the shortest bond from their places in either grain.", "lattice_constants_A": [3.151, 3.151, 3.151], "energy_J_m2": 1.931, "excess_volume_A3_per_A2": 0.25, "repeat's_area_A2": 25.3, "the_boundary's_plane_is": "a glide plane", "disturbed_atoms_per_nm2": 31.6, "net_bonds_missing_per_nm2": 7.9, "shortest_distances_A": {"bicrystal": {"Mo–Mo": 2.49}, "bulk": {"Mo–Mo": 2.73}}}, "structure_at_3.95_guests_per_nm2": {"guest's_place_among_the_atoms_between_counted_from_0": 16, "repeat_in_the_plane_A": [[2.7287, 0.0, 0.0], [0.9096, 9.2756, 0.0]], "lower_crystal": {"fills_the_heights_below_A": 3.218, "vectors_A": [[2.7287, 0.0, 0.0], [0.9096, 9.2756, 0.0], [-0.9096, 2.4973, 0.6179]], "atoms_A": [["Mo", 1.607, 8.222, 6.617]]}, "atoms_between_A": [["Mo", 1.614, 5.008, 3.528], ["Mo", 3.422, 7.503, 4.148], ["Mo", 1.607, 0.72, 4.757], ["Mo", 0.692, 3.223, 5.381], ["Mo", 2.513, 5.72, 6.003], ["Mo", 1.605, 8.214, 6.626], ["Mo", 2.526, 1.438, 7.218], ["Mo", 1.599, 3.949, 7.853], ["Mo", 0.687, 6.429, 8.485], ["Mo", 2.502, 8.923, 9.089], ["Mo", 0.722, 2.155, 9.645], ["Mo", 2.528, 4.685, 10.366], ["Mo", 1.556, 7.095, 10.951], ["Mo", 2.583, 0.433, 11.571], ["Mo", 1.632, 2.891, 12.036], ["Mo", 2.307, 7.911, 13.242], ["C", 1.2, 0.936, 13.247], ["Mo", 3.188, 5.358, 13.353], ["Mo", 1.204, 2.871, 14.454], ["Mo", 2.478, 0.409, 14.918], ["Mo", 1.42, 7.104, 15.549], ["Mo", 2.272, 4.7, 16.123], ["Mo", 0.484, 2.167, 16.848], ["Mo", 2.325, 8.929, 17.413], ["Mo", 3.219, 6.44, 18.016], ["Mo", 1.384, 3.96, 18.637], ["Mo", 2.315, 1.446, 19.275], ["Mo", 1.407, 8.222, 19.879], ["Mo", 2.309, 5.729, 20.494], ["Mo", 0.487, 3.234, 21.113], ["Mo", 1.413, 0.734, 21.735]], "upper_crystal": {"fills_the_heights_above_A": 22.042, "vectors_A": [[-2.7287, 0.0, 0.0], [-0.9096, -9.2756, 0.0], [0.9096, -2.4973, 0.6179]], "atoms_A": [["Mo", 1.405, 3.949, 18.643]]}}, "run_times": ["r²SCAN relaxation between two leads, in our DFT code (52 atoms): 11 s on one H200.", "r²SCAN relaxation of a bicrystal and its third vector, in our DFT code, 2 runs (160 to 161 atoms): 113 to 967 s each on 32 vCPUs (Intel Xeon).", "r²SCAN relaxation between two leads, in our DFT code, 2 runs (53 to 209 atoms): 58 to 3,451 s each on 32 vCPUs (AMD EPYC, Intel Xeon).", "r²SCAN transmission in our DFT code (313 atoms): 606 s on one H100.", "PBEsol transmission in our DFT code (313 atoms): 561 s on one H100.", "LAK transmission in our DFT code (313 atoms): 959 s on one H100.", "r²SCAN transmission in our DFT code, 2 runs (78 to 79 atoms): 1,476 to 1,505 s each on 32 vCPUs (AMD EPYC 9755).", "PBEsol transmission in our DFT code, 2 runs (78 to 79 atoms): 1,130 to 1,806 s each on 32 vCPUs (AMD EPYC 9755).", "LAK transmission in our DFT code, 2 runs (78 to 79 atoms): 1,971 to 2,031 s each on 32 vCPUs (AMD EPYC 9755).", "r²SCAN relaxation of a bicrystal and its third vector, in our DFT code, 2 runs (40 to 41 atoms): 51 to 173 s each on 16 vCPUs (Intel Xeon)."]}